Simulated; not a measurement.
{"formula": "K4Zn3SnF12", "space_group": "Im-3m", "property": "refractive index and optical absorption", "method": {"name": "r²SCAN by independent particles, moved to HSE06's gap, without excitons, local fields, phonons or spin–orbit coupling", "program": "dft", "known_error": "In our tests on 54 crystals with direct gaps over 1.2 eV, it missed the refractive index measured below the gap by 3% on average, while Abbe numbers were about a quarter too high, and absorption near the edge was often only half the measured."}, "notes": ["The onsets rest on HSE06's gap, which is too narrow in such halides, and leave out excitons, which lower a real edge and so take back part of that error. In our tests on five, that gap lay from 1.5 eV under the measured edge of absorption to 0.3 above it.", "The remaining notes are on the crystal's structure and ground state.", "The gap of a halide in r²SCAN is typically 25 to 35% too narrow, by our tests."], "structure": {"cell": {"a": 8.412}, "sites": [["K", "8c", 0.25, 0.25, 0.25], ["Zn", "6b", 0, 0.5, 0.5], ["Sn", "2a", 0, 0, 0], ["F", "12d", 0.25, 0, 0.5], ["F", "12e", 0.27, 0, 0]], "relaxed_in": "r²SCAN", "starting_structure": "a calculated one from the Alexandria database"}, "values": {"refractive_index_at_long_wavelengths": 1.58, "electronic_permittivity": 2.49, "refractive_index_at_589_nm": 1.61, "abbe_number": 29, "onset_of_direct_absorption_at_1_per_μm_eV": 4.96, "onset_above_band_gap_eV": 0.43, "onset_of_direct_absorption_at_10_per_μm_eV": 4.96, "direct_absorption_at_589_nm_per_μm": 0, "efficiency_of_an_ideal_solar_cell_0.5_μm_thick_by_direct_absorption_percent": 0.0}, "ground_state": {"method": "r²SCAN", "program": "dft", "energy_above_hull_meV_per_atom": 77, "magnetic_order": "none"}, "notes_on_the_results": {"notes": ["Every transition is moved up by 0.87 eV, which makes the least direct gap 4.96 eV, as in HSE06. The band gap in HSE06 is 4.53 eV, and without phonons nothing is absorbed between the two. The calculated cell is nearly 4 copies of a smaller one, whose bands it folds together, so the least direct gap here may be an indirect gap of that smaller cell.", "The transition across r²SCAN's least direct gap, at N in this cell's folded zone, is allowed: its Kane energy 2|p|²/m is 2.38 eV, as a mean over polarisations.", "Up to 12 eV, the mean ε₂, smoothed by 0.1 eV, has 5 peaks, of which the lowest in energy and the most prominent are 4.1 at 5.1 eV, 1.7 at 6.0 eV, 1.5 at 8.5 eV and 1.4 at 9.8 eV."]}, "run_times": {"this_property": ["HSE06 single point with band energies (20 atoms, 3×3×3 k-mesh, bands at 3 k-points): 30 s on 16 vCPUs (Intel Xeon).", "r²SCAN single point with independent-particle optics (20 atoms, 4×4×4 k-mesh, 148 bands, k·p interpolation between the k-points): 62 s on 4 vCPUs (Intel Xeon).", "r²SCAN single point with independent-particle optics (20 atoms, 4×4×4 k-mesh, 1 k-point for the optics, 36 empty bands): 25 s on 4 vCPUs (Intel Xeon).", "Together these used 14 vCPU-minutes."]}}